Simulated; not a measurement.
{"formula": "Mg4Rh3Cu", "space_group": "I4/mmm", "property": "surface energy and work function", "of": {"face": "(1 0 0)", "termination": "Mg4Rh3Cu, with Mg4Rh3Cu at 2.19 Å beneath it as cut"}, "method": {"name": "r²SCAN on a slab", "program": "dft", "known_error": "In our r²SCAN tests, work functions were 0.2 eV too low on average and up to 0.7 (37 faces of 16 crystals), and five elements' mean surface energies within 21% of measurement; compounds' are untested."}, "notes": ["The surface stress is rough: in our test on one face of a metal, it went from 0.8 to 1.9 N/m with the mesh and the thickness.", "The slab is bare and stoichiometric. A learned potential (PET-OMat) chose its cut and starting positions, from which r²SCAN relaxed it. A reconstruction may have been missed, and no other thickness was tried."], "values": {"surface_energy_J_per_m2": 1.56, "work_function_eV": 4.16, "tensile_surface_stress_averaged_over_directions_N_per_m": 1.3, "outer_atoms_move_out_from_slab_middle_A": {"Mg": 0.1, "Rh": -0.14, "Cu": -0.24}}, "structure": {"cell": {"a": 4.377, "c": 12.322}, "sites": [["Mg", "8g", 0, 0.5, 0.1276], ["Rh", "2a", 0, 0, 0], ["Rh", "4e", 0, 0, 0.2508], ["Cu", "2b", 0, 0, 0.5]], "relaxed_in": "r²SCAN", "starting_structure": "a calculated one from the Alexandria database", "slab": {"atoms": 40, "thickness_A": 10.9, "surface_cell": {"a": 4.38, "b": 12.32, "gamma": 90.0}}}, "ground_state": {"method": "r²SCAN", "program": "dft", "energy_above_hull_meV_per_atom": 2, "magnetic_order": "none"}, "notes_on_the_results": {"notes": ["The cut breaks 22.2 Mg–Rh (2.65 to 2.70 Å), 14.8 Mg–Mg (3.10 Å), 7.4 Mg–Cu (2.70 Å), 7.4 Rh–Cu (3.10 Å) and 7.4 Rh–Rh (3.10 Å) bonds per nm², for the two new faces together."]}, "run_times": {"this_property": ["The learned potential PET-OMat, first guess at the structure, which DFT may not use (8 atoms): 7 s on 4 vCPUs (AMD EPYC).", "The learned potential PET-OMat, screening and relaxations of candidate slabs, 4 runs (at most 112 atoms): from 31 s (1 face) to 2.6 min (14 faces) on 16 vCPUs, summing to 4.3 min.", "r²SCAN relaxation in a fixed cell, 4 runs (cell with vacuum, 4 steps): from 31 s (24 atoms, 81 k-points) to 1.8 min (48 atoms, 30 k-points) on 16 vCPUs (Intel Xeon), summing to 4.0 min.", "r²SCAN single point, 5 runs: from 51 s (24 atoms, 169 k-points, cell with vacuum) to 2.4 min (48 atoms, 56 k-points, cell with vacuum) on 16 vCPUs (Intel Xeon), summing to 7.7 min.", "r²SCAN single point, 3 runs (8 atoms): from 66 s (1,859 k-points) to 2.0 min (1,664 k-points) on 4 vCPUs (Intel Xeon), summing to 4.4 min.", "Together these used 4.6 vCPU-hours.", "These runs were for 4 cuts of its faces together."]}}